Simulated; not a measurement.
{"formula": "Sc5AsP4", "space_group": "I4/m", "property": "electric field gradients and quadrupole couplings", "method": {"name": "r²SCAN", "program": "dft", "known_error": "In our tests on 74 crystals, 83 quadrupole couplings of various elements lay typically 10% from the measured ones, and within 25% four times in five, though small ones can be far off."}, "notes": ["The gradients are for atoms at rest. Vzz is the tensor's principal value of largest size. A coupling is the size of eQVzz/h, for the isotope's tabulated quadrupole moment Q (Stone, IAEA, INDC(NDS)-0833, 2021). A site's number counts its element's sites in the structure's order."], "caution": "Some of these results are doubtful; see the notes after them.", "structure": {"cell": {"a": 8.459, "c": 5.35}, "sites": [["Sc", "2a", 0, 0, 0], ["Sc", "8h", 0.1955, 0.3986, 0], ["As", "2b", 0, 0, 0.5], ["P", "8h", 0.1011, 0.7001, 0]], "relaxed_in": "r²SCAN", "starting_structure": "a calculated one from the Alexandria database"}, "values": {"sites": {"Sc1": {"Vzz_1e21_V_per_m2": -0.27, "asymmetry": 0.0, "isotope": "45Sc", "quadrupole_coupling_size_MHz": 1.44, "highest_NQR_line_MHz": 0.309}, "Sc2": {"Vzz_1e21_V_per_m2": 0.08, "asymmetry": 0.23, "isotope": "45Sc", "quadrupole_coupling_size_MHz": 0.402, "highest_NQR_line_MHz": 0.086}, "As": {"Vzz_1e21_V_per_m2": -1.13, "asymmetry": 0.0, "Vzz_axis": "along c (towards a neighbouring Sc)", "isotope": "75As", "quadrupole_coupling_size_MHz": 8.47, "highest_NQR_line_MHz": 4.23}, "P": {"Vzz_1e21_V_per_m2": -0.23, "asymmetry": 0.04}}}, "ground_state": {"method": "r²SCAN", "program": "dft", "energy_above_hull_meV_per_atom": 4, "magnetic_order": "none"}, "notes_on_the_results": {"notes": ["By Löwdin's projections, As's p orbital along the axis of Vzz holds 1.38 electrons, and the two across it 1.38 each on average. These counts move charge from anions to cations, so they compare only between sites with like neighbours, and to about 0.03 electron. In our tests an imbalance of under 0.2 electron followed the gradient poorly.", "At Sc1, Sc2 and P, a coarser mesh of k-points may change the gradient by up to a quarter, or by 0.04 × 10²¹ V/m² where it is small."]}, "run_times": {"this_property": ["r²SCAN single point with electric field gradients, 2 runs (10 atoms): 11 s (1,215 k-points) and 14 s (2,048 k-points) on 16 vCPUs (AMD EPYC).", "r²SCAN single point (10 atoms, 500 k-points): 22 s on 4 vCPUs (AMD EPYC).", "Together these used 8.1 vCPU-minutes."]}}